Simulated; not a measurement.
{"formula": "SmGa2", "space_group": "P6/mmm", "property": "Bader charges", "method": {"name": "r²SCAN, with Bader's analysis of the density", "program": "our DFT code", "known_error": "In our tests on ten compounds of lanthanides with 4f in the core, our DFT code's charge on the lanthanide was 0.03 to 0.08 e higher than VASP's, and no other element's differed by more."}, "notes": ["A Bader charge is not an oxidation state: in a salt it's usually smaller, and in an alloy it also counts how the atoms share the space.", "Our own script averages the atoms' charges, and gives any maximum of the density on a bond between two like atoms of a non-metal or metalloid to those atoms.", "Electrons between the atoms, as in an electride, count as an atom's unless the density has a maximum there.", "The remaining notes are on the crystal's structure and ground state.", "Sm is calculated as trivalent, with its 4f electrons held in the core, so their moment and levels are left out. Its PAW file is pslibrary's, regenerated with an added f projector that was set by agreement with VASP."], "values": {"mean_charges_e": {"Sm": 1.49, "Ga": -0.75}, "mean_basin_volumes_Å3": {"Sm": 20.4, "Ga": 22.4}}, "structure": {"cell": {"a": 4.213, "c": 4.236}, "sites": [["Sm", "1a", 0, 0, 0], ["Ga", "2d", "1/3", "2/3", 0.5]], "relaxed_in": "r²SCAN", "starting_structure": "a measured one from the Crystallography Open Database"}, "ground_state": {"method": "r²SCAN", "program": "our DFT code", "energy_above_hull_meV_per_atom": 0, "magnetic_order_without_4f_moments": "none"}, "run_times": {"this_property": ["Our DFT code, r²SCAN single point with Bader charges (3 atoms, 16×16×16 k-mesh): 14 s on 4 vCPUs (AMD EPYC)."]}}